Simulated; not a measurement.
{"formula": "Y3NiIr2In3", "space_group": "P-62m", "property": "dilute substitutional solute", "of": {"solute": "Sn"}, "method": {"name": "r²SCAN supercell, relaxed in a fixed cell and corrected for its strain", "program": "dft", "known_error": "In pure non-magnetic metals, plain r²SCAN missed 22 measured heats of solution by 0.13 eV on average and up to 0.5, 32 changes of volume by 0.6 Å³ and up to 3.8, with transition metals' the worst, and 18 bindings with a vacancy by 0.07 eV and up to 0.2, and all three heats at saturation were 0.3 to 0.7 eV too high; no compound was checked."}, "notes": ["One atom of Sn took the place of one of In or Ir or Ni or Y in a supercell of 54 atoms that repeats every 10.7 Å, and the atoms were relaxed in the fixed cell. Each of four unlike sites was calculated.", "The values leave out spin–orbit coupling."], "values": {"replaces": "In", "heat_of_solution_from_its_element_eV": -1.03, "chemical_potential_of_the_replaced_atom_for_that_heat_from_its_element_eV": -0.73, "heat_of_solution_at_saturation_eV": -0.01, "change_of_volume_Å3_per_solute_atom": -0.3}, "structure": {"cell": {"a": 7.486, "c": 3.829}, "sites": [["Y", "3f", 0.4121, 0, 0], ["Ni", "1a", 0, 0, 0], ["Ir", "2d", "1/3", "2/3", 0.5], ["In", "3g", 0.7529, 0, 0.5]], "relaxed_in": "r²SCAN", "starting_structure": "a calculated one from the Open Quantum Materials Database"}, "ground_state": {"method": "r²SCAN", "program": "dft", "energy_above_hull_meV_per_atom": 0, "magnetic_order": "none"}, "notes_on_the_results": {"notes": ["Its heat of solution on In is −1.03 eV, counted from grey Sn (space group Fd-3m), so dissolving it gives off heat. That is for the growth of the host that favours the solute most, with a chemical potential, counted from the element at 0 K, of −0.73 eV for In, in equilibrium with solid YNiIr from Alexandria, solid Y₂Ni₂In from the Materials Project and solid Y₄Ir₃ from Alexandria. The heat would be −0.70 eV on Ir, 0.40 eV on Ni and 0.47 eV on Y, in the growth that favours each. So those differences needn't be site preferences. The Sn prefers the site of In to that of Ir by 0.43 eV where the host is grown poorest in In, the site of In to that of Ir by 0.28 eV where it is poorest in Ir, the site of In to that of Ir by 0.36 eV where it is poorest in Ni, and the site of In to that of Ir by 0.37 eV where it is poorest in Y. At saturation the heat on In is −0.01 eV, with chemical potentials, counted from the elements at 0 K, of −0.62 eV for Sn and −0.33 eV for In, in equilibrium with solid YIrSn from the Materials Project and solid YNiSn from the Materials Project. With little or no cost even then, it may dissolve far beyond the dilute limit, or form a compound that isn't listed. r²SCAN puts grey tin about 0.1 eV too low beside the metal, which raises a heat that is counted from it.", "With the Sn on In, relaxing moves the nearest atoms: 2 Ni by 0.04 Å inwards; 2 Ir by 0.02 Å inwards; 2 Y by under 0.01 Å. The Sn stays on the site, and as nearest neighbours has 2 Ni at 2.62 Å, 2 Ir at 2.85 Å and 2 Y at 3.18 Å. By the cell's stress and the host's bulk modulus, each atom of Sn would shrink the crystal by 0.3 Å³, or 1% of a mean atom's volume. This state has no moments, and no run started with one on the solute.", "On Ir the Sn would change the volume by +13.5 Å³, and has 3 In at 2.95 Å and 6 Y at 3.11 Å. On Ni it would change the volume by +17.7 Å³, and has 6 In at 2.89 Å and 3 Y at 3.13 Å. On Y it would change the volume by −5.3 Å³, and has 1 Ni at 2.82 Å, 4 Ir at 2.85 Å and 6 In at 3.25 Å.", "No site between the atoms was calculated. Each cell was relaxed again after the Sn had been pushed 0.3 Å off its place, so that no symmetry could hold it. That gained no more than 0.02 eV. A lower form may still have been missed. Zero-point motion and the entropy of vibrations are left out."]}, "run_times": {"this_property": ["Choice of a supercell: 2 s on 16 vCPUs (AMD EPYC).", "r²SCAN single point, 11 runs: from 35 s (9 atoms, 1,050 k-points) to 5.2 min (54 atoms, 175 k-points) on 16 vCPUs, summing to 26 min.", "r²SCAN relaxation in a fixed cell, 12 runs (54 atoms, 3×3×3 k-mesh): from 67 s (3 steps) to 4.2 min (6 steps) on 16 vCPUs (Intel Xeon), summing to 24 min.", "Together these used 13 vCPU-hours.", "Its runs, timed or not, include those on the perfect crystal, but not any shared ones behind its elements' energies and its competing phases."]}}